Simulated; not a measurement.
{"formula": "PbTeF6", "space_group": "P2_1/c", "property": "lattice thermal conductivity", "of": {"temperature_K": 300}, "method": {"name": "the phonons' Boltzmann equation with three-phonon, four-phonon and isotope scattering, and wave-like tunnelling between branches, on forces from r²SCAN", "program": "The DFT code, phono3py 4.13 and FourPhonon 1.3, with our own scripts for the force constants", "known_error": "In our tests near 300 K, some in PBEsol, crystals that were too anharmonic for this method or had imaginary modes came out at 0.3 to 4 times the measured value."}, "notes": ["The crystal is taken as perfectly ordered, and any mixing of its elements on one kind of site, as in a solid solution, would usually lower the conductivity, and greatly if their masses differ widely.", "An element's sites are numbered in the order in which the structure lists them.", "Wavevectors q are in the reciprocal axes of the conventional cell.", "The vibrations are calculated without spin–orbit coupling, which can shift them with such heavy atoms.", "The remaining notes are on the crystal's structure and ground state.", "Without spin–orbit coupling, the gap in r²SCAN of a halide of Tl or Pb is typically about 10% too narrow.", "With spin–orbit coupling a gap in r²SCAN is usually too narrow, so it needn't be nearer the real one than the gap without."], "caution": "Some of these results are doubtful; see the notes after them.", "structure": {"cell": {"a": 4.616, "b": 12.815, "c": 8.469, "beta": 101.8}, "sites": [["Pb", "4e", 0.145, 0.0047, 0.3034], ["Te", "4e", 0.4387, 0.7247, 0.5327], ["F", "4e", 0.1803, 0.6034, 0.4621], ["F", "4e", 0.2002, 0.1821, 0.4401], ["F", "4e", 0.244, 0.6888, 0.8367], ["F", "4e", 0.2795, 0.5323, 0.0833], ["F", "4e", 0.3045, 0.1201, 0.8397], ["F", "4e", 0.3822, 0.1726, 0.1333]], "relaxed_in": "r²SCAN", "starting_structure": "a calculated one from the Materials Project"}, "values": {"conductivity_W_per_m_K": null}, "ground_state": {"method": "r²SCAN", "program": "dft", "energy_above_hull_meV_per_atom": 0, "magnetic_order": "none"}, "notes_on_the_results": {"notes": ["The conductivity isn't settled, since at 300 K the calculated widths of its phonons are on average 10.0% of their frequencies, and we trust this perturbation theory only up to 8%. The fitted force constants give no imaginary phonon.", "The solution itself came to 0.60 W/(m K), as a mean over directions. That and the figures below may be far off, and count as no values. In our tests, crystals that were too anharmonic mostly came out at 0.4 to 0.9 times their measured conductivities, but CuI at 4 times. The force constants were fitted to the forces in 70 randomly displaced supercells, with Born charges found by perturbation theory with r²SCAN.", "By direction, the solution came to 0.70 W/(m K) along a, 0.55 along b and 0.53 along c, and its principal values are 0.52, 0.55 and 0.73. The lowest lies 10° from c.", "The heat capacity is 2.37 MJ/(m³ K). In displacements as large as classical thermal motion's, the cubic forces are 18% of the harmonic ones. The strongest bonds set that figure, which says little of a loosely held atom. Over all the modes, most of which carry little heat, the phonons' widths are on average 10.0% of their frequencies. Four-phonon collisions make 25% of the scattering of those that carry the heat.", "Half of the heat is carried by phonons below 38 cm⁻¹, and nine tenths below 431, in a spectrum that reaches 627 and whose widest gap runs from 549 to 599. Half is carried by free paths of over 1.2 nm, in modes that hold 2.3% of the heat capacity. Half is carried by phonons that are faster than 1.2 km/s, and half by those that live longer than 1.2 ps. These medians follow whichever modes still carry the heat, so more scattering can raise them.", "By frequency, in steps of 100 cm⁻¹ from zero, the shares of the heat are 69, 9, 6, 4, 6 and 4%, with 1% above 600. By branch, counted from the lowest at each wavevector, the first 6 carry 19, 18, 9, 3, 2 and 2%, and the other 90 together 47%.", "These are the 8 modes with the largest shares of the heat on this mesh of 165 wavevectors, each with its number of equivalent wavevectors, its frequency, speed and lifetime, and their joint share: branch 3 at q = (1/11, 0, 0), ×2, 19 cm⁻¹, 2.7 km/s, 5.2 ps, 2.4%; branch 1 at q = (0, 0, 1/5), ×2, 14 cm⁻¹, 1.7 km/s, 9.2 ps, 2.2%; branch 2 at q = (0, 0, 1/5), ×2, 15 cm⁻¹, 1.9 km/s, 7.0 ps, 2.0%; branch 3 at q = (0, 0, 1/5), ×2, 21 cm⁻¹, 2.2 km/s, 4.9 ps, 2.0%; branch 2 at q = (1/11, 0, 0), ×2, 12 cm⁻¹, 1.8 km/s, 10.0 ps, 2.0%; branch 2 at q = (1/11, 0, −1/5), ×2, 14 cm⁻¹, 1.4 km/s, 12 ps, 1.9%; branch 1 at q = (1/11, 1/3, 0), ×4, 15 cm⁻¹, 1.4 km/s, 6.3 ps, 1.8%; branch 1 at q = (0, 1/3, 0), ×2, 11 cm⁻¹, 1.2 km/s, 12 ps, 1.7%. The modes nearest Γ also stand for the longer waves that the mesh misses, so their shares, and those of the lowest frequencies, depend on the mesh. The four-phonon rates are sampled at random, so the lifetime and share of a mode that is scattered mostly that way can be far off.", "It would be 16% higher without four-phonon scattering, the same with one isotope of each element, and the same by relaxation times. Tunnelling between modes gives 61% of it, or 0.37 W/(m K), which is left out of the shares of the heat above. Our own correction for the longest sound waves, which phono3py's mesh samples poorly, gives 5% of the conductivity. In grains of 100 nm, whose walls scatter every phonon, it is 0.59 W/(m K), or 98% as much. That includes 0.37 W/(m K) of tunnelling, which was calculated again with the walls' scattering added to the modes' widths. Of the heat in those grains, tunnelling aside, half is carried below 41 cm⁻¹ and nine tenths below 438, and the lowest three branches carry 44%. With tunnelling, the conductivity within such a grain is 0.69 W/(m K) along a, 0.54 along b and 0.51 along c. Tunnelling isn't calculated again for the mean values without four-phonon scattering and with one isotope of each element, but is held at 0.37 W/(m K).", "By the fitted force constants, the lowest optical mode at Γ is 28 cm⁻¹, with 50% of its kinetic energy on Te and 49% on F (15% on F1 and 11% on F6); and the lowest mode of the waves that double the cell, at q = (0, 1/2, 0), is 16 cm⁻¹, with 39% of its kinetic energy on Pb, 32% on Te and 30% on F. Under 40 cm⁻¹ the fit can be off by tens of cm⁻¹, and can hide a weak instability. A mode can be low because its atoms are heavy, so these shares needn't show which atom is held most loosely.", "At 300 K its phonons are strongly damped. Heat then also shifts their frequencies, which is left out, and can change the value by a third or more.", "A separate calculation of its harmonic spectrum, by frozen waves, found no imaginary mode at its own wavevectors.", "The remaining notes are on the crystal's structure and ground state.", "The ground state's band edges weren't searched for again with spin–orbit coupling, so its gap with that may be too wide."]}, "run_times": {"this_property": ["Drawing of randomly displaced supercells: 3 s on 4 vCPUs (AMD EPYC).", "r²SCAN single point, 74 runs: from 7 s (96 atoms, 2 k-points) to 55 s (160 atoms, 2 k-points) on 16 vCPUs, summing to 23 min.", "r²SCAN DFPT permittivity and Born charges with their ground state (32 atoms, 20 k-points, further k-points of its own for the field's response): 21 s on 16 vCPUs (AMD EPYC).", "phono3py and FourPhonon, phonon Boltzmann transport with three-phonon scattering and randomly sampled four-phonon processes, after a fit of force constants to given forces (32 atoms, 165 three-phonon q-points): 13 min on 16 vCPUs (AMD EPYC).", "Together these used 9.5 vCPU-hours."]}}